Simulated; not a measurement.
{"formula": "LuNiGe2", "space_group": "Immm", "property": "relaxed structure and formation energy", "method": {"name": "r²SCAN", "program": "dft", "known_error": "On alloys and other crystals with few anions or none in our tests, it missed measured formation enthalpies by 0.05 eV per atom and volumes by 1.5% on average. Its competing phases and elements may have used any of our builds. Put on one zero, their energies agreed within 0.13 meV per atom in nine of ten, but about one magnetic run in fifty ended in another state."}, "notes": ["A learned potential took the relaxation's first steps, and DFT finished it. No distortion of lower symmetry was looked for, except any that an order of spins or orbitals brings, so the crystal may be unstable against one.", "The hull is built from a list of measured and predicted phases of these elements, in the same method. Most of those were relaxed by a learned potential and then loosely by DFT, which in a few left the potential's cell as it was.", "In our tests the cohesive energies of 22 transition metals missed by 0.4 eV per atom on average, and a compound carries its elements' errors in proportion.", "The states at the Fermi level are averaged over about 0.1 eV.", "A label such as Lu1 counts that element's sites, in the structure's order.", "The formation energy is relative to hcp Lu (ferromagnetic in r²SCAN, unlike the real metal; the moments lower that metal by about 25 meV per Lu atom), ferromagnetic fcc Ni and diamond Ge."], "structure": {"cell": {"a": 4.08, "b": 8.38, "c": 15.749}, "sites": [["Lu", "4g", 0, 0.2406, 0], ["Lu", "4i", 0, 0, 0.2033], ["Ni", "8l", 0, 0.25, 0.3526], ["Ge", "4i", 0, 0, 0.4212], ["Ge", "4j", 0.5, 0, 0.077], ["Ge", "8l", 0, 0.3415, 0.1978]], "relaxed_in": "r²SCAN", "before_relaxation": {"source": "a measured one from the Crystallography Open Database", "space_group": "Immm", "cell": {"a": 4.092, "b": 8.418, "c": 15.742}, "sites": [["Lu", "4g", 0, 0.2385, 0], ["Lu", "4i", 0, 0, 0.2034], ["Ni", "8l", 0, 0.2516, 0.3526], ["Ge", "4i", 0, 0, 0.4205], ["Ge", "4j", 0.5, 0, 0.0772], ["Ge", "8l", 0, 0.3428, 0.1966]]}}, "values": {"formation_energy_eV_per_atom": -0.661, "energy_above_hull_meV_per_atom": 0, "cohesive_energy_eV_per_atom": 4.85, "band_gap_eV": 0.0, "states_at_fermi_level_per_eV_per_atom": 0.34, "unenhanced_sommerfeld_coefficient_mJ_per_K2_per_mol_of_atoms": 0.8, "density_g_per_cm3": 9.35, "volume_Å3_per_atom": 16.83, "magnetic_order": "none", "dimensions_of_bonding": 3, "is_polar": false, "nearest_neighbours_Å": {"Ni–Ge": 2.32, "Lu–Ge": 2.85, "Lu–Ni": 3.05}, "neighbours": {"Lu1": "4 Ni at 3.09 Å and 10 Ge (4 at 3.11 and 6 at 3.23 Å)", "Lu2": "8 Ge (2 at 2.85, 2 at 2.86 and 4 at 2.89 Å) and 6 Ni (4 at 3.05 and 2 at 3.15 Å) [1 more Ge at 3.43 Å]", "Ni": "5 Ge at 2.32 to 2.56 Å and 5 Lu (2 at 3.05, 2 at 3.09 and 1 at 3.15 Å)", "Ge1": "2 Ni at 2.36 Å, 1 Ge at 2.48 Å and 4 Lu at 3.23 Å [4 more Ge at 3.07 Å]", "Ge2": "2 Ni at 2.37 Å, 1 Ge at 2.43 Å and 6 Lu (2 at 2.85 and 4 at 3.11 Å)", "Ge3": "3 Ni (2 at 2.32 and 1 at 2.56 Å), 1 Ge at 2.66 Å and 4 Lu (1 at 2.86, 2 at 2.89 and 1 at 3.23 Å) [4 more Ge at 3.04 to 3.07 Å]"}, "shortest_distances_of_other_pairs_Å": {"Lu–Lu": 3.78, "Ni–Ni": 3.82}, "lowest_mixture_of_other_formulas": [{"formula": "LuNiGe3", "space_group": "Cmmm", "share_of_atoms": 0.417, "formation_energy_eV_per_atom": -0.522, "structure_is_from": "the Materials Project"}, {"formula": "Lu3Ni2Ge4", "space_group": "C2/m", "share_of_atoms": 0.375, "formation_energy_eV_per_atom": -0.77, "structure_is_by_analogy": true}, {"formula": "LuNi2Ge2", "space_group": "I4/mmm", "share_of_atoms": 0.208, "formation_energy_eV_per_atom": -0.65, "structure_is_from": "the Materials Project"}], "energy_above_that_mixture_meV_per_atom": -19}, "measured": ["Measured at an unlisted temperature: a = 4.092 Å, b = 8.418 Å and c = 15.742 Å (Salvador et al., Inorganic Chemistry, 2004; COD 4310640). The relaxed volume is 0.7% smaller. In the measured cell, the relaxed fractional coordinates put every atom within 0.03 Å of its measured place.", "Measured: volume 16.95 Å³/atom (293 K, diffraction)."], "notes_on_the_results": {"notes": ["Learned potentials relaxed some other structures of this formula and put them higher, and DFT didn't calculate them, so one may still be lower. The nearest are in space groups Cmcm and Cmmm, and are estimated to lie about 35 and 100 meV per atom higher.", "The relaxed crystal is itself among the listed phases, one from the Materials Project, and the Materials Project or the COD lists a sample in its space group.", "No lower state came from starting with parallel or opposed spins."]}, "run_times": {"relaxation_and_ground_state": ["r²SCAN single point, 3 runs (16 atoms): from 18 s (135 k-points, light settings) to 24 s (192 k-points, light settings) on 4 vCPUs (AMD EPYC), summing to 65 s.", "r²SCAN single point, 9 runs: from 11 s (16 atoms, 135 k-points, spin-polarised, light settings) to 27 s (32 atoms, 96 k-points, spin-polarised, light settings) on 16 vCPUs (AMD EPYC), summing to 2.8 min.", "r²SCAN relaxation (16 atoms, 135 k-points, 5 steps): 13 s on 16 vCPUs (AMD EPYC).", "r²SCAN single point with band energies (16 atoms, 192 k-points, bands at 176 k-points): 28 s on 16 vCPUs (AMD EPYC).", "Together these used 59 vCPU-minutes."]}}